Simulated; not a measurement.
{"formula": "PdAu6Zn5", "space_group": "Cmmm", "property": "electric field gradients and quadrupole couplings", "method": {"name": "r²SCAN", "program": "our DFT code", "known_error": "These runs use's own PAW data, which differ from the ground state's."}, "notes": ["The gradients are for atoms at rest. Vzz is the tensor's principal value of largest size. A coupling is the size of eQVzz/h, for the isotope's tabulated quadrupole moment Q (Stone, IAEA, INDC(NDS)-0833, 2021). A site's number counts its element's sites in the structure's order.", "Spin–orbit coupling is left out, which can move the gradients at and beside Au. In our tests it moved some heavy elements' by next to nothing, and Bi's in Bi₂Se₃ by over half."], "caution": "Some of these results are doubtful; see the notes after them.", "values": {"sites": {"Pd": {"Vzz_1e21_V_per_m2": 3.23, "asymmetry": 0.34, "isotope": "105Pd", "quadrupole_coupling_size_MHz": 51.6, "highest_NQR_line_MHz": 15.1}, "Au1": {"Vzz_1e21_V_per_m2": 7.14, "asymmetry": 0.14, "Vzz_axis": "along b", "isotope": "197Au", "quadrupole_coupling_size_MHz": 94.4, "highest_NQR_line_MHz": 47.4}, "Au2": {"Vzz_1e21_V_per_m2": 13.0, "asymmetry": 0.97, "Vzz_axis": "at 74° to its shortest bond (to Zn)", "isotope": "197Au", "quadrupole_coupling_size_MHz": 171, "highest_NQR_line_MHz": 98.2}, "Zn1": {"Vzz_1e21_V_per_m2": 4.87, "asymmetry": 0.72, "isotope": "67Zn", "quadrupole_coupling_size_MHz": 14.4, "highest_NQR_line_MHz": 3.98}, "Zn2": {"Vzz_1e21_V_per_m2": -2.28, "asymmetry": 0.84, "isotope": "67Zn", "quadrupole_coupling_size_MHz": 6.72, "highest_NQR_line_MHz": 1.83}, "Zn3": {"Vzz_1e21_V_per_m2": 1.68, "asymmetry": 0.14, "isotope": "67Zn", "quadrupole_coupling_size_MHz": 4.95, "highest_NQR_line_MHz": 1.48}}}, "structure": {"cell": {"a": 4.179, "b": 12.86, "c": 7.055}, "sites": [["Pd", "2a", 0, 0, 0], ["Au", "4l", 0, 0.5, 0.2819], ["Au", "8n", 0, 0.1718, 0.2418], ["Zn", "2d", 0, 0, 0.5], ["Zn", "4i", 0, 0.356, 0], ["Zn", "4j", 0, 0.325, 0.5]], "relaxed_in": "r²SCAN", "starting_structure": "a calculated one from the Alexandria database"}, "ground_state": {"method": "r²SCAN", "program": "our DFT code", "energy_above_hull_meV_per_atom": 24, "magnetic_order": "none"}, "notes_on_the_results": {"notes": ["By Löwdin's projections in our DFT code, Au1's d orbitals hold 9.77 electrons, and dxy + dx²−y² − (dxz + dyz)/2 − dz² is −0.01, with z along the axis of Vzz; Au2's d orbitals hold 9.79 electrons, and dxy + dx²−y² − (dxz + dyz)/2 − dz² is −0.01, with z along the axis of Vzz. These counts move charge from anions to cations, so they compare only between sites with like neighbours, and to about 0.03 electron. A positive imbalance makes Vzz more positive, but uneven p orbitals, which aren't counted, often outweigh it.", "The gradient at Pd is what is left of large parts that cancel. In our repeats of gradients over 0.3 × 10²¹ V/m² that passed our other checks, our DFT code's and VASP's sizes differed by over a quarter at 3 of 36 sites of Pd.", "The gradient at Au1 and Au2 is less sure than the known error says. Those of linear gold(I) were 11 to 38% too small, and those of square-planar gold(III) up to 1.9 mm/s off, most of all where the measured one is near zero.", "At Pd, Zn1, Zn2 and Zn3, a coarser mesh of k-points may change the gradient by up to a quarter, or by 0.04 × 10²¹ V/m² where it is small.", "Where the asymmetry is near 1, Vzz's sign and axis say little.", "The remaining notes are on the crystal's structure and ground state.", "The crystal's relaxation began in space group P2/m with 12 atoms in the primitive cell, and ended within 0.03 Å of the higher symmetry of space group Cmmm."]}, "run_times": {"this_property": ["Our DFT code, r²SCAN single point with electric field gradients (12 atoms, 1,050 k-points): 70 s on 4 vCPUs (Intel Xeon).", "Our DFT code, r²SCAN single point with electric field gradients on a coarser k-mesh as a check (12 atoms, 480 k-points): 78 s on 4 vCPUs (Intel Xeon).", "Our DFT code, r²SCAN single point (12 atoms, 480 k-points): 22 s on 16 vCPUs (AMD EPYC).", "Together these used 16 vCPU-minutes."]}}